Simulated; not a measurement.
{"formula": "RbKMnS3", "space_group": "P-1", "property": "magnetic ground state among collinear orders", "method": {"name": "r²SCAN+rVV10", "program": "dft", "known_error": "On insulators without a U in our tests, it told rightly whether a magnet has a net moment or is an antiferromagnet in 124 of 135, missed measured ordered moments by 0.4 μB on average, and gave an order to 9 of 22 that really have none. Its competing phases and elements may have used any of our builds. Put on one zero, their energies agreed within 0.13 meV per atom in nine of ten, but about one magnetic run in fifty ended in another state."}, "notes": ["The moments are spins alone, and a site's is that within a sphere whose radius is about 0.4 of its atom's shortest bond.", "The crystal's structure is within 0.1 Å of space group C2/m.", "Without a U, the gap in r²SCAN+rVV10 of a compound with moments on an open d shell can be several times too narrow."], "caution": "Some of these results are doubtful; see the notes after them.", "structure": {"cell": {"a": 6.641, "b": 7.128, "c": 8.658, "alpha": 70.99, "beta": 67.54, "gamma": 62.39}, "sites": [["Rb", "2i", 0.1905, 0.4376, 0.1794], ["K", "2i", 0.4133, 0.8071, 0.3648], ["Mn", "2i", 0.1131, 0.949, 0.8254], ["S", "2i", 0.1235, 0.1655, 0.5896], ["S", "2i", 0.2437, 0.0012, -0.0002], ["S", "2i", 0.3042, 0.6376, 0.7571]], "relaxed_in": "r²SCAN+rVV10", "starting_structure": "a calculated one from the Open Quantum Materials Database"}, "values": {"magnetic_order": "antiferromagnetic", "kind_of_order_is_decided_in_this_method": true, "net_moment_μB_per_formula_unit": 0.0, "site_moments_μB": {"Mn": [2.47, -2.47]}, "list_of_orders": [{"order": "the ground state's order (spins opposed in all of the Mn–Mn pairs at 2.98 Å, half at 6.11 Å, half at 6.73 Å, all at 7.13 Å and none at 7.14 Å)", "energy_meV_per_magnetic_atom": -51}, {"order": "spins opposed in all of the Mn–Mn pairs at 2.98 Å, none at 6.11 Å, none at 6.73 Å, all at 7.13 Å and all at 7.14 Å", "energy_meV_per_magnetic_atom": -51}, {"order": "spins opposed in all of the Mn–Mn pairs at 2.98 Å, all at 6.11 Å, all at 6.73 Å, none at 7.13 Å and none at 7.14 Å", "energy_meV_per_magnetic_atom": -47}, {"order": "parallel spins", "energy_meV_per_magnetic_atom": 0}]}, "ground_state": {"method": "r²SCAN+rVV10", "program": "dft", "energy_above_hull_meV_per_atom": 75}, "notes_on_the_results": {"notes": ["By their coarse meshes of k-points, the list's energies can be several meV off.", "Spins are opposed in all of the Mn–Mn pairs at 2.98 Å. The spins form alternating (−1 1 2) layers, 2.6 Å apart.", "This is the lowest state found from 24 collinear starts. The list's distances and energies, per Mn, are from rougher runs with fewer k-points, on one structure close to the final one. With the two compared states relaxed and with the full k-points, this state lies 15.6 meV per Mn below parallel spins. The list leaves out further states, from +4.6 up. In the list, the state at 0 is a metal."]}}